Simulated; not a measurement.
{"formula": "Cs3NaMo2O8", "space_group": "P-3m1", "property": "infrared spectrum", "method": {"name": "r²SCAN, from the harmonic vibrations at Γ and the Born charges", "program": "dft", "known_error": "In our tests of r²SCAN on 200 measured infrared and Raman lines of 41 crystals, half of the frequencies were within 1.6% and nine in ten within 7%, soft ones worst, but no intensity was compared with a measurement."}, "notes": ["By symmetry, the optical modes are 5A1g + 6Eg, seen in Raman spectra alone; 6A2u + 7Eu, seen in infrared spectra alone; and A1u + A2g, seen in neither.", "Only a few kinds of bond are examined in naming a mode's motion, so it may also stretch others.", "The lines are at their harmonic, transverse frequencies. Stability away from Γ wasn't calculated. Intensities are areas, averaged over directions and for a mole of the formula as it's written. A relative one has the largest as 100, and is null where symmetry forbids the line. Brackets give the direction of the field that is absorbed. Only the main shares of the kinetic energy are given.", "The remaining notes are on the crystal's structure and ground state.", "In a wide-gap oxide of Ti, V, Nb, Ta, Mo or W, the gap in r²SCAN is typically 0 to 15% below the measured edge of absorption, by our tests."], "values": {"infrared_active_lines": 13, "strongest_line_cm-1": 822, "its_intensity_km_per_mol": 2608, "total_intensity_km_per_mol": 5402, "highest_polar_longitudinal_frequency_cm-1": 930, "lines": [{"frequency_cm-1": 35, "symmetry": "Eu (⊥ c)", "relative_intensity": 2, "raman_active": false, "kinetic_energy": "Cs 61%, O 32%"}, {"frequency_cm-1": 43, "symmetry": "Eg", "relative_intensity": null, "raman_active": true, "kinetic_energy": "Cs 52%, Mo 30%, O 18%"}, {"frequency_cm-1": 56, "symmetry": "A1g", "relative_intensity": null, "raman_active": true, "kinetic_energy": "Cs 68%, Mo 22%"}, {"frequency_cm-1": 65, "symmetry": "A2u (∥ c)", "relative_intensity": 0, "raman_active": false, "kinetic_energy": "Cs 92%"}, {"frequency_cm-1": 68, "symmetry": "Eu (⊥ c)", "relative_intensity": 0, "raman_active": false, "kinetic_energy": "O 50%, Cs 44%"}, {"frequency_cm-1": 85, "symmetry": "Eg", "relative_intensity": null, "raman_active": true, "kinetic_energy": "O 77%", "motion": "turns MoO₄ groups"}, {"frequency_cm-1": 102, "symmetry": "A2u (∥ c)", "relative_intensity": 3, "raman_active": false, "kinetic_energy": "Cs 49%, Mo 27%, O 20%"}, {"frequency_cm-1": 102, "symmetry": "Eu (⊥ c)", "relative_intensity": 5, "raman_active": false, "kinetic_energy": "Cs 40%, O 33%, Mo 20%"}, {"frequency_cm-1": 103, "symmetry": "Eg", "relative_intensity": null, "raman_active": true, "kinetic_energy": "O 45%, Cs 35%, Mo 21%"}, {"frequency_cm-1": 112, "symmetry": "A1g", "relative_intensity": null, "raman_active": true, "kinetic_energy": "Mo 41%, Cs 32%, O 27%", "motion": "shifts MoO₄ groups"}, {"frequency_cm-1": 131, "symmetry": "A2g", "relative_intensity": null, "raman_active": false, "kinetic_energy": "O 100%", "motion": "turns MoO₄ groups"}, {"frequency_cm-1": 138, "symmetry": "A1u", "relative_intensity": null, "raman_active": false, "kinetic_energy": "O 100%", "motion": "turns MoO₄ groups"}, {"frequency_cm-1": 142, "symmetry": "A2u (∥ c)", "relative_intensity": 4, "raman_active": false, "kinetic_energy": "Na 89%"}, {"frequency_cm-1": 144, "symmetry": "Eu (⊥ c)", "relative_intensity": 11, "raman_active": false, "kinetic_energy": "Na 87%"}, {"frequency_cm-1": 305, "symmetry": "Eu (⊥ c)", "relative_intensity": 1, "raman_active": false, "kinetic_energy": "O 94%", "motion": "bends MoO₄ groups"}, {"frequency_cm-1": 312, "symmetry": "Eg", "relative_intensity": null, "raman_active": true, "kinetic_energy": "O 97%", "motion": "bends MoO₄ groups"}, {"frequency_cm-1": 322, "symmetry": "Eu (⊥ c)", "relative_intensity": 11, "raman_active": false, "kinetic_energy": "O 85%", "motion": "bends MoO₄ groups"}, {"frequency_cm-1": 327, "symmetry": "Eg", "relative_intensity": null, "raman_active": true, "kinetic_energy": "O 85%", "motion": "bends MoO₄ groups"}, {"frequency_cm-1": 341, "symmetry": "A2u (∥ c)", "relative_intensity": 7, "raman_active": false, "kinetic_energy": "O 79%, Mo 20%", "motion": "bends MoO₄ groups"}, {"frequency_cm-1": 345, "symmetry": "A1g", "relative_intensity": null, "raman_active": true, "kinetic_energy": "O 85%, Mo 15%", "motion": "bends MoO₄ groups"}, {"frequency_cm-1": 812, "symmetry": "Eg", "relative_intensity": null, "raman_active": true, "kinetic_energy": "O 78%, Mo 22%", "motion": "stretches Mo–O antisymmetrically"}, {"frequency_cm-1": 822, "symmetry": "Eu (⊥ c)", "relative_intensity": 100, "raman_active": false, "kinetic_energy": "O 79%, Mo 21%", "motion": "stretches Mo–O antisymmetrically"}, {"frequency_cm-1": 851, "symmetry": "A2u (∥ c)", "relative_intensity": 54, "raman_active": false, "kinetic_energy": "O 82%, Mo 18%", "motion": "stretches Mo–O antisymmetrically"}, {"frequency_cm-1": 875, "symmetry": "A1g", "relative_intensity": null, "raman_active": true, "kinetic_energy": "O 81%, Mo 19%", "motion": "stretches Mo–O antisymmetrically"}, {"frequency_cm-1": 907, "symmetry": "A1g", "relative_intensity": null, "raman_active": true, "kinetic_energy": "O 98%", "motion": "stretches Mo–O symmetrically"}, {"frequency_cm-1": 910, "symmetry": "A2u (∥ c)", "relative_intensity": 8, "raman_active": false, "kinetic_energy": "O 98%", "motion": "stretches Mo–O symmetrically"}]}, "structure": {"cell": {"a": 6.336, "c": 8.24}, "sites": [["Cs", "1a", 0, 0, 0], ["Cs", "2d", "1/3", "2/3", 0.3304], ["Na", "1b", 0, 0, 0.5], ["Mo", "2d", "1/3", "2/3", 0.7642], ["O", "2d", "1/3", "2/3", 0.977], ["O", "6i", 0.1815, 0.8185, 0.6889]], "relaxed_in": "r²SCAN", "starting_structure": "a calculated one from the Open Quantum Materials Database"}, "ground_state": {"method": "r²SCAN", "program": "dft", "energy_above_hull_meV_per_atom": 4, "magnetic_order": "none"}, "notes_on_the_results": {"notes": ["The Born charges, as means over directions and each element's atoms, are 1.34 for Cs, 1.44 for Na, 3.31 for Mo and −1.51 for O. A line's dipole needn't follow from the mean Born charges, since their principal values run from −2.91 to −0.70 for O."]}, "run_times": {"this_property": ["r²SCAN DFPT Γ-point phonons, permittivity and Born charges with their ground state (14 atoms, 36 k-points, further k-points of its own for the field's response): 23 s on 16 vCPUs (AMD EPYC)."]}}